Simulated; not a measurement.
{"title": "SnH₃* → SnH₂* + H*, at the two atoms of one dimer (Si–SnH₃ and Si–H) on Si(001)-2×1", "sort": "decomposition of an adsorbed fragment", "process": "epitaxy on Si from the vapour, or its doping, pretreatment or contamination", "equation": "SnH₃* → SnH₂* + H*", "surface": "Si(001)-2×1: rows of dimers, eight to a cell. It is clean but for the reacting site. The site is the two atoms of one dimer (Si and Si), of which the first bears SnH₃ and the second H. In the equation, * marks a group on the surface.", "series": [{"series": "decomposition of an adsorbed fragment, as the reaction changes (crystal: Si; face: (001)-2×1; cover of the other sites: none; site: the two atoms of one dimer; other atom's group: H)", "what_changes": "the reaction", "here": "SnH₃* → SnH₂* + H*, at the two atoms of one dimer (Si–SnH₃ and Si–H)"}, {"series": "decomposition of an adsorbed fragment, as the crystal changes (reaction: SnH₃* → SnH₂* + H*; face: (001)-2×1; cover of the other sites: none; site: the two atoms of one dimer; other atom's group: H)", "what_changes": "the crystal", "here": "Si, at the two atoms of one dimer (Si–SnH₃ and Si–H)"}, {"series": "decomposition of an adsorbed fragment, as the crystal changes (reaction: SnH₃* → SnH₂* + H*; face: (001)-2×1; cover of the other sites: none; other atom's group: H; strain: that of growth on Si; at the two atoms of one dimer (Si–SnH₃ and Si–H))", "what_changes": "the crystal", "here": "Si"}, {"series": "decomposition of an adsorbed fragment, as the site changes (reaction: SnH₃* → SnH₂* + H*; crystal: Si; face: (001)-2×1; cover of the other sites: none; other atom's group: H)", "what_changes": "the site", "here": "at the two atoms of one dimer (Si–SnH₃ and Si–H)"}, {"series": "decomposition of an adsorbed fragment, as the top layers change (reaction: SnH₃* → SnH₂* + H*; crystal: Si; face: (001)-2×1; cover of the other sites: none; site: the two atoms of one dimer; other atom's group: H)", "what_changes": "the top layers", "here": "the crystal's own, at the two atoms of one dimer (Si–SnH₃ and Si–H)"}], "method": {"slab": "The slab has 7 atomic layers, and was built at the bulk's r²SCAN+rVV10 lattice constants. Its lowest two layers are held, as is the underside's ending of H. The top's reconstruction and cover were chosen, and weren't tested against others. For this record DFT relaxed all but the 64 held atoms of the slab's 149 (SnSi₁₁₂H₃₆), in a periodic cell of 15.37 by 15.37 Å at 90° (2.36 nm²) that is 25 Å high.", "dft": "Plane-wave PAW DFT in our DFT code, with a cutoff of 510 eV (around which the plane waves fade out), the single k-point (0.25, 0.25), Gaussian smearing of 0.02 eV and a dipole correction. Structures were converged on r²SCAN+rVV10's own forces, to 0.03 eV/Å unless a doubt says otherwise, by our optimiser, in which a learned potential only chooses the next point. Each energy is then a single point with a search for lower electronic states, magnetic ones included. The values in HSE06-D3(BJ), rev-vdW-DF2 and RPBE are such single points on r²SCAN+rVV10's structures, and not those methods' own minima or saddles. RPBE has no dispersion term, so can put a state that dispersion binds, as it does a large adsorbed molecule, far too high.", "search": "Paths were searched with the potential PET-MAD (PET-MAD-S 1.6, learned from r²SCAN without spin), with D3(BJ) added. From 7 choices of reacting atoms it relaxed 296 poses with the bonds half made, tried to climb from 19 of them to saddles, and drove the bonds from 30 other starts, and found 14 paths, repeats included. The choices were of these sorts: the group's H moves to a surface Si atom that is two bonds from its site, and its Sn atom bonds to a surface Si atom that is bonded to its site; the group's H moves to a surface Si atom that is two bonds from its site, and its Sn atom bonds to a surface Si atom that is two bonds from its site; the group's H moves to a surface Si atom that is three or more bonds from its site, and its Sn atom bonds to a surface Si atom that is bonded to its site; the group's H moves to a surface Si atom that is three or more bonds from its site, and its Sn atom bonds to a surface Si atom that is two bonds from its site. 3 of the lowest paths were then tried in DFT. The record gives one that runs downhill from the gas if there is one, and otherwise the lowest, preferring those without side reactions. Each saddle has a negative curvature in DFT, and was followed down on both sides. A lower path, or another reaction altogether, may exist.", "zero_point_terms": "They are harmonic, from the vibrations of 13 atoms at and around the reacting bonds, with all the others held. Each is for r²SCAN+rVV10's own states, and needn't suit a method whose value is between others.", "warnings": "The optimiser's points go through the program's interface for dynamics, which can warn of a trajectory's energy whenever the search jumps to an unrelated structure. A real change of electronic state at a given structure shows against its single point, and is then listed as a doubt."}, "known_errors": ["This sort of step missed our check against measurements. Against a barrier that we estimated from the measured lifetime of SiH₃ on Si(001) and an assumed prefactor, with zero-point terms added and the lowest of our mechanisms, r²SCAN+rVV10 was 0.34 eV too low (36% of its size). On the same structures the error was 0.34 eV (37%) in HSE06-D3(BJ), 0.53 eV (56%) in rev-vdW-DF2, 0.40 eV (43%) in RPBE.", "In 94 random steps of this kind, a second search with two to four times the tries found a path more than 0.1 eV lower, or one with no barrier, in 6, where barriers averaged 1.0 eV. Six slower ones hadn't ended, and neither search can find a mechanism that wasn't among its routes.", "On our structures, mostly of non-metals, VASP's single points repeated 133 of r²SCAN+rVV10's barriers to 0.008 eV on average (1% of their mean size), and 159 reaction energies to 0.012 eV (1%). A finer k-mesh moved such values by under 0.01 eV on average (under 1%), and by 0.17 eV at most.", "Energies are electronic ones, extrapolated to no smearing, with no zero-point, thermal or entropy terms and no spin–orbit coupling. They hold for this slab and coverage, and the slab's size wasn't varied for this case."], "doubts": ["Some of these results are doubtful; see the notes after them."], "reacting_bonds": {"site_and_mechanism": "the group's H moves to a surface Si atom that is three or more bonds from its site, and its Sn atom bonds to a surface Si atom that is two bonds from its site", "bonds_to_form": ["H147–Si10", "Sn146–Si15"], "bonds_to_break": ["Sn146–H147"]}, "outcome": "One saddle was found on the path.", "values": [{"quantity": "barrier", "definition": "The energy of the saddle less that of the surface before the step.", "eV": {"r²SCAN+rVV10": 0.18, "HSE06-D3(BJ)": 0.18, "rev-vdW-DF2": 0.13, "RPBE": 0.36}, "agreement": "The slab's 3 methods with dispersion span 0.05 eV, or 28% of r²SCAN+rVV10's value.", "zero_point_term_to_add_eV": {"r²SCAN+rVV10": -0.02}}, {"quantity": "reverse barrier", "definition": "The energy of the saddle less that of the path's end.", "eV": {"r²SCAN+rVV10": 1.39, "HSE06-D3(BJ)": 1.26, "rev-vdW-DF2": 0.98, "RPBE": 1.13}, "agreement": "The slab's 3 methods with dispersion span 0.41 eV, or 29% of r²SCAN+rVV10's value.", "zero_point_term_to_add_eV": {"r²SCAN+rVV10": -0.07}}, {"quantity": "reaction energy", "definition": "The energy of the path's end less that of the surface before the step. It's negative where the step releases energy. The product is the minimum in which this path ends, relaxed again from a start with unpaired spins, and may not be the lowest.", "eV": {"r²SCAN+rVV10": -1.21, "HSE06-D3(BJ)": -1.08, "rev-vdW-DF2": -0.85, "RPBE": -0.77}, "agreement": "The slab's 3 methods with dispersion agree on the sign, and span 0.36 eV, or 30% of r²SCAN+rVV10's value. RPBE, without dispersion, has the same sign as r²SCAN+rVV10.", "zero_point_term_to_add_eV": {"r²SCAN+rVV10": 0.04}}, {"quantity": "reaction energy to the lowest product found", "definition": "The same equation's energy, to the lowest product of a separate search over sites and conformers, which was built by rule and relaxed by DFT. No path to that product was calculated. This case's series take this value. Its route or site, before it relaxed: the group's Sn atom bridges to a Si atom of the next dimer along the row, and what it loses takes that dimer's other atom. In it Si15 is bonded to Si27, Si31, Si16 and Sn146; Si16 is bonded to H147, Si28, Si32 and Si15; Sn146 is bonded to H149, H148, Si11 and Si15; H147 is bonded to Si16.", "eV": {"r²SCAN+rVV10": -1.43, "HSE06-D3(BJ)": -1.36, "rev-vdW-DF2": -1.27, "RPBE": -1.2}, "agreement": "The slab's 3 methods with dispersion agree on the sign, and span 0.16 eV, or 11% of r²SCAN+rVV10's value. RPBE, without dispersion, has the same sign as r²SCAN+rVV10."}], "rate_constants": {"about": "log₁₀ of rates in s⁻¹ over one saddle at one site, by harmonic transition-state theory. Each takes its method's energies, and r²SCAN+rVV10's quantum vibrations of the atoms that the zero-point terms cover, with those under 50 cm⁻¹ raised to that. The spread is that of the methods with dispersion. It isn't the whole error, since tunnelling, other paths, anharmonic motion and the other atoms' entropy are left out. None is given where a barrier is too low for the theory, or from a molecule that the method binds by under 3kT. They haven't been checked against measurements, and aren't rates of growth or etching.", "tables": [{"of": "From the surface before the step over the saddle.", "rates": [{"celsius": 400, "log10_per_second": {"r²SCAN+rVV10": 10.7, "HSE06-D3(BJ)": 10.7, "rev-vdW-DF2": 11.1, "RPBE": 9.4}, "spread_in_decades": 0.4}, {"celsius": 600, "log10_per_second": {"r²SCAN+rVV10": 11.0, "HSE06-D3(BJ)": 11.0, "rev-vdW-DF2": 11.3, "RPBE": 9.9}, "spread_in_decades": 0.3}, {"celsius": 800, "log10_per_second": {"r²SCAN+rVV10": 11.2, "HSE06-D3(BJ)": 11.2, "rev-vdW-DF2": 11.4, "RPBE": 10.3}, "spread_in_decades": 0.2}, {"celsius": 1000, "log10_per_second": {"r²SCAN+rVV10": 11.3, "HSE06-D3(BJ)": 11.3, "rev-vdW-DF2": 11.5, "RPBE": 10.6}, "spread_in_decades": 0.2}]}, {"of": "Backwards from the path's end over the saddle.", "rates": [{"celsius": 400, "log10_per_second": {"r²SCAN+rVV10": 2.9, "HSE06-D3(BJ)": 3.9, "rev-vdW-DF2": 6.0, "RPBE": 4.9}, "spread_in_decades": 3.1}, {"celsius": 600, "log10_per_second": {"r²SCAN+rVV10": 5.3, "HSE06-D3(BJ)": 6.0, "rev-vdW-DF2": 7.6, "RPBE": 6.8}, "spread_in_decades": 2.3}, {"celsius": 800, "log10_per_second": {"r²SCAN+rVV10": 6.7, "HSE06-D3(BJ)": 7.3, "rev-vdW-DF2": 8.7, "RPBE": 8.0}, "spread_in_decades": 2.0}, {"celsius": 1000, "log10_per_second": {"r²SCAN+rVV10": 7.7, "HSE06-D3(BJ)": 8.2, "rev-vdW-DF2": 9.4, "RPBE": 8.8}, "spread_in_decades": 1.7}]}]}, "notes": ["Where two minima follow each other on the path, the saddle between them wasn't located. They can differ in conformation or in bonding.", "HSE06-D3(BJ)'s values are less sure, since the program warned of the surface before the step, the saddle and the path's end (dispersion reference change)."], "states": {"about": "All of these are r²SCAN+rVV10's, unless a key names another method. An atom's number is its place in the cell, and a bonded neighbour is any atom within about 1.3 times the sum of the covalent radii, which at a saddle can be a mere contact. Energies count from the surface before the step, with any arriving gas far away. An imaginary wavenumber is from DFT's curvature along a direction that the optimiser's model gave, so its size is a lower limit. Stiff vibrations are the harmonic ones above 1300 cm⁻¹, of the atoms around the reacting bonds alone. Bader's charges are left out where their basins were doubtful, and on a slab with covalent bonds between like atoms, where their signs can mislead. Löwdin's are on another scale, and are too positive by the electrons that their orbitals miss, as their mean shows. Atoms' moments are Hirshfeld's. A slab's gap and edges are those of the whole thin slab at its k-points, surface states and underside included, so they aren't the material's own. Those points omit Γ, so they can overstate even the slab's gap, and serve only to compare states. The dipole is the whole cell's, and is positive where its positive end is on top.", "in_order": [{"state": "the surface before the step", "is": "a minimum", "energy_eV": 0.0, "lengths_Å": {"H147–Si10": 3.41, "Sn146–Si15": 4.97, "Sn146–H147": 1.72}, "stiff_vibrations_per_cm": [1862, 1915, 1924], "bonded_neighbours_Å": {"Si10": "Si26 2.33, Si22 2.33, Si9 2.34", "Si15": "Si16 2.32, Si31 2.33, Si27 2.33", "Sn146": "H148 1.71, H149 1.71, H147 1.72, Si11 2.57", "H147": "Sn146 1.72"}, "loewdin_charges_e": {"Si10": 0.24, "Si15": 0.23, "Sn146": 0.5, "H147": -0.11, "mean of all atoms": 0.04}, "gap_eV": {"r²SCAN+rVV10": 0.64, "HSE06-D3(BJ)": 1.02}, "band_edges_from_the_vacuum_eV": {"r²SCAN+rVV10": {"highest_filled": -5.29, "lowest_empty": -4.64}, "HSE06-D3(BJ)": {"highest_filled": -5.46, "lowest_empty": -4.44}}, "dipole_e_Å": -0.22}, {"state": "the path's start", "is": "a minimum", "energy_eV": -0.01, "lengths_Å": {"H147–Si10": 3.42, "Sn146–Si15": 4.48, "Sn146–H147": 1.72}}, {"state": "intermediate 1", "is": "a minimum", "energy_eV": 0.06, "lengths_Å": {"H147–Si10": 1.77, "Sn146–Si15": 4.5, "Sn146–H147": 1.94}}, {"state": "the saddle", "is": "a saddle", "energy_eV": 0.18, "lengths_Å": {"H147–Si10": 1.57, "Sn146–Si15": 3.73, "Sn146–H147": 2.39}, "angles_deg": {"Sn146–H147–Si10": 132, "H147–Sn146–Si15": 133}, "imaginary_wavenumber_per_cm": 71, "stiff_vibrations_per_cm": [1659, 1826, 1874], "bonded_neighbours_Å": {"Si10": "H147 1.57, Si22 2.35, Si26 2.35, Si9 2.52", "Si15": "Si16 2.34, Si27 2.39, Si31 2.39", "Sn146": "H149 1.72, H148 1.72, Si11 2.63", "H147": "Si10 1.57"}, "loewdin_charges_e": {"Si10": 0.17, "Si15": -0.17, "Sn146": 0.64, "H147": -0.1, "mean of all atoms": 0.04}, "gap_eV": {"r²SCAN+rVV10": 0.54, "HSE06-D3(BJ)": 0.88}, "dipole_e_Å": 0.02}, {"state": "the path's end", "is": "a minimum", "energy_eV": -1.21, "lengths_Å": {"H147–Si10": 1.49, "Sn146–Si15": 2.65, "Sn146–H147": 4.36}, "stiff_vibrations_per_cm": [1847, 1871, 2160], "bonded_neighbours_Å": {"Si10": "H147 1.49, Si22 2.36, Si26 2.36, Si9 2.40", "Si15": "Si27 2.36, Si31 2.39, Si16 2.39, Sn146 2.65", "Sn146": "H148 1.72, H149 1.72, Si15 2.65, Si11 2.66", "H147": "Si10 1.49"}, "loewdin_charges_e": {"Si10": 0.16, "Si15": -0.03, "Sn146": 0.45, "H147": -0.04, "mean of all atoms": 0.04}, "moments_muB": {"cell": 0.0, "Si16": -0.58, "Si9": 0.57}, "gap_eV": {"r²SCAN+rVV10": 0.66, "HSE06-D3(BJ)": 0.99}, "dipole_e_Å": -0.07}]}, "structures": {"about": "Positions in Å of the reacting groups and the atoms that hold them, with the vacuum along +z. The slab is periodic in its plane, so two bonded atoms may be printed a cell apart. The minima and saddles are r²SCAN+rVV10's.", "the path's start": "Si9 0.64 7.69 15.27; Si10 2.87 7.69 14.55; Si11 8.31 7.69 14.97; Si15 8.29 11.51 15.22; Si16 10.50 11.56 14.53; Si22 3.74 5.66 13.80; Si26 3.74 9.72 13.80; Si27 7.81 9.66 13.78; Si31 7.78 13.35 13.80; Sn146 7.08 7.69 17.23; H147 5.41 7.65 16.84; H148 7.45 6.31 18.18; H149 7.39 9.10 18.15", "the saddle": "Si9 0.76 7.69 15.40; Si10 3.23 7.69 14.91; Si11 8.18 7.73 14.81; Si15 8.27 11.43 15.18; Si16 10.51 11.56 14.54; Si22 3.73 5.70 13.77; Si26 3.74 9.67 13.75; Si27 7.81 9.70 13.60; Si31 7.75 13.33 13.83; Sn146 6.37 8.52 16.54; H147 4.17 7.68 16.18; H148 6.15 8.07 18.19; H149 5.52 9.97 16.19", "the path's end": "Si9 0.82 7.69 14.95; Si10 3.22 7.69 14.97; Si11 8.36 7.82 14.97; Si15 8.42 11.35 14.99; Si16 10.81 11.51 14.92; Si22 3.73 5.71 13.80; Si26 3.76 9.67 13.80; Si27 7.87 9.60 13.51; Si31 7.75 13.35 13.87; Sn146 7.59 9.60 16.80; H147 3.70 7.68 16.39; H148 8.25 9.59 18.39; H149 5.88 9.64 16.90"}, "notes_on_the_results": {"doubts": ["A further relaxation, which began with an unpaired electron on each lone dangling bond, lowered the path's end by 0.30 eV in r²SCAN+rVV10, and the values use that form. The way to it wasn't calculated, and any other state with two such bonds may be too high by about as much.", "The program warned of the lowest product in HSE06-D3(BJ) (dispersion reference change)."]}, "run_times": ["relaxations with the learned potential PET-MAD and D3(BJ) (149 atoms): 66 s on 8 vCPUs (Intel Xeon).", "r²SCAN+rVV10 relaxation in our DFT code, with the learned potential PET-MAD choosing the steps, 17 runs (149 to 151 atoms): 91 to 3,557 s each on 16 vCPUs (AMD EPYC, Intel Xeon).", "r²SCAN+rVV10 single point in our DFT code, with a search for lower electronic states, 21 runs (149 atoms): 115 to 1,483 s each on 16 vCPUs (AMD EPYC, Intel Xeon, Intel Xeon 6975P-C).", "search for the step's paths with the learned potential PET-MAD and D3(BJ), 2 runs (149 atoms): 3,486 to 4,854 s each on 16 vCPUs (AMD EPYC).", "r²SCAN+rVV10 search for saddles and their ends in our DFT code, with the learned potential PET-MAD choosing the steps, 3 runs (149 atoms): 1,254 to 8,852 s each on 16 vCPUs (AMD EPYC, Intel Xeon).", "search for the lowest product with the learned potential PET-MAD and D3(BJ) (149 atoms): 468 s on 16 vCPUs (AMD EPYC).", "rev-vdW-DF2 single point in our DFT code, with a search for lower electronic states, 3 runs (149 atoms): 105 to 167 s each on 16 vCPUs (AMD EPYC, Intel Xeon, Intel Xeon 6975P-C).", "RPBE single point in our DFT code, with a search for lower electronic states, 3 runs (149 atoms): 58 to 165 s each on 16 vCPUs (AMD EPYC, Intel Xeon, Intel Xeon 6975P-C).", "HSE06-D3(BJ) single point in our DFT code, with a search for lower electronic states, 3 runs (149 atoms): 21 to 37 s each on one H100.", "r²SCAN+rVV10 force constants by finite differences in our DFT code, 7 runs (149 atoms): 831 to 12,171 s each on 16 vCPUs (AMD EPYC, Intel Xeon).", "rev-vdW-DF2 single points on 2 structures in our DFT code, with a search for lower electronic states, 2 runs (149 atoms): 252 to 423 s each on 16 vCPUs (Intel Xeon).", "RPBE single points on 2 structures in our DFT code, with a search for lower electronic states, 2 runs (149 atoms): 158 to 272 s each on 16 vCPUs (AMD EPYC, Intel Xeon).", "HSE06-D3(BJ) single points on 2 structures in our DFT code, with a search for lower electronic states, 2 runs (149 atoms): 44 to 50 s each on one H100."]}